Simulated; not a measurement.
{"formula": "LaSn", "space_group": "Cmcm", "property": "Mössbauer parameters", "of": {"nucleus": "119Sn"}, "method": {"name": "r²SCAN", "program": "dft", "known_error": "In our tests its isomer shifts missed 27 measured ones by 0.12 mm/s on average, and its splittings were typically a quarter off, and too large for tin(II)."}, "notes": ["The parameters are for atoms at rest. Velocities are for the γ ray of 23.87 keV. The splitting has the sign of eQVzz, for the excited level's tabulated quadrupole moment Q of −132 mb (Stone, IAEA, INDC(NDS)-0833, 2021).", "The isomer shift is against CaSnO₃ or SnO₂, from the density at the nucleus by a straight line that is fitted to the measured shifts of 27 sites. How well it ranks similar crystals hasn't been tested.", "Spin–orbit coupling is left out, which can move the gradients at and beside Sn. In our tests it moved some heavy elements' by next to nothing, and Bi's in Bi₂Se₃ by over half."], "values": {"sites": {"Sn": {"isomer_shift_mm_per_s": 1.97, "quadrupole_splitting_mm_per_s": 1.27, "Vzz_1e21_V_per_m2": -15.3, "asymmetry": 0.18, "Vzz_axis": "along a"}}}, "structure": {"cell": {"a": 4.839, "b": 12.006, "c": 4.446}, "sites": [["La", "4c", 0, 0.1361, 0.25], ["Sn", "4c", 0, 0.4136, 0.25]], "relaxed_in": "r²SCAN", "starting_structure": "a calculated one from the Materials Project"}, "ground_state": {"method": "r²SCAN", "program": "dft", "energy_above_hull_meV_per_atom": 0, "magnetic_order": "none"}, "notes_on_the_results": {"notes": ["By Löwdin's projections, Sn's valence shell holds 1.38 s and 2.94 p electrons, of which the p orbital along the axis of Vzz holds 1.11 electrons, and the two across it 0.91 each on average. These counts move charge from anions to cations, so they compare only between sites with like neighbours, and to about 0.03 electron. In our tests an imbalance of under 0.2 electron followed the gradient poorly. In a few test crystals an s electron was worth about +3.6 mm/s of shift, and a p electron −0.4."]}, "run_times": {"this_property": ["r²SCAN single point with electric field gradients, 2 runs (4 atoms): 16 s (3,234 k-points) and 26 s (7,800 k-points) on 16 vCPUs (AMD EPYC).", "r²SCAN single point (4 atoms, 1,600 k-points): 30 s on 4 vCPUs (AMD EPYC).", "Together these used 13 vCPU-minutes."]}}